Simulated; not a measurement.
{"formula": "YMgNi2In4", "space_group": "Amm2", "property": "relaxed structure and formation energy", "method": {"name": "r²SCAN", "program": "dft", "known_error": "On alloys and other crystals with few anions or none in our tests, it missed measured formation enthalpies by 0.05 eV per atom and volumes by 1.5% on average. Its competing phases and elements may have used any of our builds. Put on one zero, their energies agreed within 0.13 meV per atom in nine of ten, but about one magnetic run in fifty ended in another state."}, "notes": ["A learned potential took the relaxation's first steps, and DFT finished it. No distortion of lower symmetry was looked for, except any that an order of spins or orbitals brings, so the crystal may be unstable against one.", "The hull is built from a list of measured and predicted phases of these elements, in the same method. Most of those were relaxed by a learned potential and then loosely by DFT, which in a few left the potential's cell as it was.", "In our tests the cohesive energies of 22 transition metals missed by 0.4 eV per atom on average, and a compound carries its elements' errors in proportion.", "The states at the Fermi level are averaged over about 0.1 eV.", "A label such as Ni1 counts that element's sites, in the structure's order.", "Our list of phases has no other structure of this formula, so none was compared."], "values": {"formation_energy_eV_per_atom": -0.362, "energy_above_hull_meV_per_atom": 14, "cohesive_energy_eV_per_atom": 3.45, "band_gap_eV": 0.0, "states_at_fermi_level_per_eV_per_atom": 0.41, "unenhanced_sommerfeld_coefficient_mJ_per_K2_per_mol_of_atoms": 0.95, "density_g_per_cm3": 7.2, "volume_Å3_per_atom": 19.9, "magnetic_order": "none", "dimensions_of_bonding": 3, "is_polar": true, "nearest_neighbours_Å": {"Ni–In": 2.63, "Mg–Ni": 2.76, "Y–Ni": 2.84}, "neighbours": {"Y": "3 Ni (1 at 2.84 and 2 at 3.08 Å) and 10 In (4 at 3.21, 2 at 3.33 and 4 at 3.36 Å)", "Mg": "3 Ni (1 at 2.76 and 2 at 3.13 Å) and 10 In (4 at 3.15, 2 at 3.29 and 4 at 3.33 Å)", "Ni1": "6 In (2 at 2.64 and 4 at 2.72 Å) and 3 Y (1 at 2.84 and 2 at 3.08 Å)", "Ni2": "6 In (2 at 2.63 and 4 at 2.65 Å) and 3 Mg (1 at 2.76 and 2 at 3.13 Å)", "In1": "3 Ni (1 at 2.63 and 2 at 2.72 Å), 4 In (1 at 3.03, 1 at 3.05 and 2 at 3.09 Å), 2 Mg at 3.15 Å and 3 Y (1 at 3.33 and 2 at 3.36 Å)", "In2": "3 Ni (1 at 2.64 and 2 at 2.65 Å), 4 In (1 at 2.90, 1 at 3.03 and 2 at 3.09 Å), 2 Y at 3.21 Å and 3 Mg (1 at 3.29 and 2 at 3.33 Å)"}, "shortest_distances_of_other_pairs_Å": {"Y–Mg": 3.91}, "lowest_mixture_of_other_formulas": [{"formula": "MgNiIn", "space_group": "Fddd", "share_of_atoms": 0.375, "formation_energy_eV_per_atom": -0.218, "structure_is_from": "Alexandria"}, {"formula": "YIn3", "space_group": "Pm-3m", "share_of_atoms": 0.214, "formation_energy_eV_per_atom": -0.528, "structure_is_from": "the Materials Project"}, {"formula": "YNiIn2", "space_group": "Cmcm", "share_of_atoms": 0.214, "formation_energy_eV_per_atom": -0.535, "structure_is_from": "the Materials Project"}, {"formula": "YNi4In6", "space_group": "I-42m", "share_of_atoms": 0.196, "formation_energy_eV_per_atom": -0.34, "structure_is_from": "Alexandria"}], "energy_above_that_mixture_meV_per_atom": 14}, "structure": {"cell": {"a": 7.396, "b": 4.248, "c": 10.134}, "sites": [["Y", "2a", 0, 0, 0], ["Mg", "2b", 0.5, 0, 0.1261], ["Ni", "2a", 0, 0, 0.2801], ["Ni", "2b", 0.5, 0, 0.8536], ["In", "4c", 0.2063, 0, 0.7078], ["In", "4c", 0.3041, 0, 0.4171]], "relaxed_in": "r²SCAN", "before_relaxation": {"source": "a calculated one from the Open Quantum Materials Database", "space_group": "Amm2", "cell": {"a": 7.536, "b": 4.267, "c": 10.174}, "sites": [["Y", "2a", 0, 0, 0], ["Mg", "2b", 0.5, 0, 0.122], ["Ni", "2a", 0, 0, 0.2837], ["Ni", "2b", 0.5, 0, 0.8491], ["In", "4c", 0.2056, 0, 0.7066], ["In", "4c", 0.3046, 0, 0.4167]]}}, "notes_on_the_results": {"notes": ["The formation energy is relative to hcp Y (ferromagnetic in r²SCAN, unlike the real metal; the moments lower that metal by about 40 meV per Y atom), hcp Mg, ferromagnetic fcc Ni and tetragonal In.", "No lower state came from starting with parallel or opposed spins."]}, "run_times": {"relaxation_and_ground_state": ["The learned potential PET-OMat, first guess at the structure, which DFT may not use (8 atoms): 8 s on 4 vCPUs (AMD EPYC).", "r²SCAN single point, 8 runs (8 atoms): from 15 s (240 k-points, light settings) to 34 s (600 k-points) on 4 vCPUs (AMD EPYC), summing to 3.1 min.", "r²SCAN single point, 4 runs (16 atoms, spin-polarised, light settings): from 17 s (120 k-points) to 31 s (150 k-points) on 16 vCPUs (AMD EPYC), summing to 97 s.", "r²SCAN relaxation (8 atoms, 240 k-points, 5 steps): 11 s on 16 vCPUs (AMD EPYC).", "r²SCAN single point with band energies (8 atoms, 288 k-points, bands at 244 k-points): 18 s on 16 vCPUs (AMD EPYC).", "Together these used 47 vCPU-minutes."]}}